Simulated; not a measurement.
{"formula": "HgCl2·H2O", "space_group": "Cmc2_1", "property": "band gap", "method": {"name": "HSE06, without phonons or spin–orbit coupling, but for the values that name the coupling", "program": "dft", "known_error": "In our tests on 150 semiconductors to which it gave 1 to 4 eV, HSE06 missed the measured gap by 0.3 eV on average, and was up to about 1 eV too narrow in ionic ones."}, "notes": ["The change that spin–orbit coupling makes to the gap is from HSE06 made self-consistent with it.", "Coordinates of k are in the reciprocal axes of the conventional cell."], "caution": "The crystal's structure or ground state is in some doubt; see the notes after the results.", "values": {"band_gap_eV": 3.12, "gap_type": "indirect", "valence_top_at": "zone-boundary point k = (1, 0, 0)", "conduction_bottom_at": "Γ", "least_direct_gap_eV": 3.27, "least_direct_gap_at": "Γ", "band_gap_with_spin_orbit_eV": 3.1, "least_direct_gap_with_spin_orbit_eV": 3.24}, "structure": {"cell": {"a": 8.712, "b": 6.984, "c": 7.055}, "sites": [["Hg", "4a", 0, 0.0925, 0], ["O", "4a", 0, 0.4266, 0.0498], ["H", "8b", 0.0892, 0.4547, 0.1288], ["Cl", "8b", 0.1999, -0.065, 0.7811]], "relaxed_in": "r²SCAN+rVV10", "starting_structure": "a calculated one from the Alexandria database"}, "ground_state": {"method": "r²SCAN+rVV10", "program": "dft", "energy_above_hull_meV_per_atom": 80, "band_gap_eV": 2.25, "band_gap_with_spin_orbit_eV": 2.23, "magnetic_order": "none"}, "notes_on_the_results": {"notes": ["The remaining notes are on the crystal's structure and ground state.", "The crystal's relaxation moved far from the starting structure."]}, "run_times": {"this_property": ["HSE06 single point with band energies, 2 runs (12 atoms): 7 s (3×3×3 k-mesh, bands at 1 k-point) and 12 s (48 k-points, bands at 3 k-points) on 16 vCPUs (Intel Xeon).", "HSE06+SOC single point with band energies (12 atoms, 3×3×3 k-mesh, bands at 1 k-point): 77 s on 16 vCPUs (Intel Xeon).", "Together these used 26 vCPU-minutes."]}}